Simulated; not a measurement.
{"material": "amorphous Si₀.₈Sc₀.₂O₁.₆₃N₀.₁₈ on monolayer WS₂", "family": "amorphous insulators on monolayer channels", "design": {"channel": "WS2", "host": "Si", "guest": "Sc", "share": 0.2, "nitrogen": 0.1}, "what": "one cell of amorphous Si₀.₈Sc₀.₂O₁.₆₃N₀.₁₈", "formula": "Sc8N8O66Si33", "method": "Quenched from the melt with the learned potential PET-MAD, which also gave the vibrations, and relaxed with its cell in r²SCAN (our DFT code). The gap with vibrations is from one snapshot, so its difference from the gap at rest is noisy. A gap is at Γ. It passes over one filled level for every 20 anions, and up to as many empty ones that are spread over fewer than ten atoms. The optical permittivity is from r²SCAN in VASP.", "check_against_measurements": {"summary": "This method failed its check, against 20 barriers for holes by photoemission on MoS₂ and WS₂ of one or more layers. A change of insulator was 1.31 eV off (root mean square), where 0.5 was allowed and predicting no change gives 1.28. The values were 1.0 eV off, and the worst, one each of TiO₂ and ZnO, 2.5 eV. Three changes of channel on silica were 0.95 eV off, against 0.57. Six conduction edges by internal photoemission were from 0.4 eV too low to 1.4 eV too high. These figures are from before hydrogen was tethered to the anions in the melt. The channel's gap, which the barrier for electrons subtracts, is unchecked, as are the density, the permittivity and the bonds.", "properties": {}}, "caveats": ["By our own rule, a cell is partly crystallised if its cations' strongest Bragg peak is over half a perfect crystal's. Glassy ones have 0.15 to 0.4 of it, and some lie between.", "The hybrid's gaps of these glasses can miss those of real films by about 2 eV either way. Silica's is 9.9 eV against a measured 8.9 (Afanas'ev and Stesmans, 2000)."], "quench_ps": 13.8, "partly_crystallised": false, "density_g_cm3": 2.505, "optical_permittivity_zz": 2.564, "gap_ev": {"r2scan": 4.739, "hse06": 5.989, "dielectric_dependent_pbe0": 8.189, "dielectric_dependent_pbe0_with_vibrations": 7.865}, "cations": {"Sc": {"anions_around": 5.5, "median_bond_angstrom": 2.091}, "Si": {"anions_around": 4.0, "median_bond_angstrom": 1.633}}, "largest_force_left_ev_angstrom": 0.04, "structure_from_learned_potential": {"lattice_angstrom": [[11.759, 0.0, 0.0], [0.0, 11.759, 0.0], [0.0, 0.0, 11.759]], "sites_fractional": [["N", 0.7723, 0.4052, 0.0689], ["Si", 0.7969, 0.985, 0.3445], ["Si", 0.2289, 0.3635, 0.5741], ["O", 0.5142, 0.1891, 0.0786], ["O", 0.6886, 0.4853, 0.707], ["N", 0.6854, 0.365, 0.5072], ["O", 0.372, 0.2602, 0.2317], ["Si", 0.1909, 0.4914, 0.7887], ["O", 0.6221, 0.5783, 0.0474], ["O", 0.0038, 0.743, 0.9444], ["N", 0.6435, 0.3961, 0.9048], ["O", 0.0095, 0.8686, 0.5962], ["O", 0.7115, 0.7474, 0.7187], ["O", 0.6371, 0.828, 0.9039], ["O", 0.6001, 0.7781, 0.1163], ["Si", 0.2277, 0.5614, 0.4068], ["O", 0.8801, 0.479, 0.8713], ["O", 0.3477, 0.0387, 0.0468], ["O", 0.4299, 0.0917, 0.6654], ["Si", 0.4809, 0.0741, 0.0157], ["Si", 0.9694, 0.2037, 0.1154], ["Si", 0.0682, 0.7911, 0.0557], ["Si", 0.5232, 0.6665, 0.0819], ["O", 0.4855, 0.5229, 0.8014], ["Si", 0.5843, 0.4316, 0.7779], ["O", 0.2246, 0.4313, 0.4573], ["Sc", 0.0651, 0.9881, 0.2569], ["Si", 0.7899, 0.3856, 0.9243], ["Si", 0.1328, 0.3585, 0.9942], ["O", 0.8439, 0.0304, 0.223], ["O", 0.5744, 0.7058, 0.3674], ["O", 0.7253, 0.8661, 0.3164], ["O", 0.0742, 0.1496, 0.1905], ["O", 0.7619, 0.7892, 0.5122], ["O", 0.8931, 0.2738, 0.2065], ["Sc", 0.0862, 0.7161, 0.6239], ["O", 0.5734, 0.9836, 0.0596], ["O", 0.0099, 0.2968, 0.0236], ["O", 0.0833, 0.5685, 0.7414], ["Si", 0.6497, 0.8739, 0.0309], ["O", 0.3211, 0.2617, 0.5625], ["Sc", 0.9713, 0.3538, 0.7662], ["N", 0.5719, 0.9368, 0.7152], ["O", 0.138, 0.9295, 0.4233], ["Sc", 0.8175, 0.1242, 0.7685], ["N", 0.7169, 0.0741, 0.4186], ["N", 0.6018, 0.2682, 0.2949], ["O", 0.7663, 0.4354, 0.2979], ["Si", 0.6177, 0.2654, 0.5906], ["Si", 0.2987, 0.8188, 0.7249], ["Si", 0.8507, 0.4057, 0.1919], ["Sc", 0.6029, 0.023, 0.5677], ["O", 0.8827, 0.4027, 0.6324], ["O", 0.5555, 0.4859, 0.357], ["O", 0.0782, 0.6826, 0.142], ["Si", 0.4601, 0.0031, 0.7706], ["O", 0.4885, 0.0828, 0.8796], ["Si", 0.0842, 0.5488, 0.1744], ["Si", 0.883, 0.9773, 0.0997], ["O", 0.5649, 0.8909, 0.4672], ["O", 0.2608, 0.4483, 0.6765], ["O", 0.2884, 0.8545, 0.5892], ["O", 0.9568, 0.4951, 0.1971], ["N", 0.9993, 0.8994, 0.1249], ["O", 0.3927, 0.7194, 0.7517], ["Si", 0.2751, 0.9175, 0.4677], ["Sc", 0.9549, 0.6311, 0.8357], ["O", 0.5314, 0.3963, 0.1242], ["O", 0.7812, 0.9064, 0.0454], ["O", 0.1619, 0.6469, 0.4904], ["O", 0.0287, 0.092, 0.5302], ["O", 0.9809, 0.1725, 0.7296], ["Si", 0.6002, 0.1419, 0.3663], ["O", 0.6966, 0.1671, 0.6537], ["Sc", 0.2559, 0.1693, 0.1555], ["O", 0.7842, 0.9619, 0.785], ["Si", 0.0798, 0.1649, 0.6351], ["O", 0.2779, 0.5636, 0.8669], ["O", 0.2288, 0.2697, 0.0325], ["Si", 0.6317, 0.4424, 0.0432], ["O", 0.9094, 0.1014, 0.0391], ["O", 0.8334, 0.2712, 0.8589], ["O", 0.1385, 0.475, 0.0713], ["O", 0.5443, 0.3264, 0.6926], ["O", 0.4616, 0.624, 0.1971], ["Si", 0.4015, 0.6214, 0.8487], ["O", 0.5131, 0.057, 0.3024], ["O", 0.3452, 0.8572, 0.372], ["Si", 0.2892, 0.9182, 0.1052], ["O", 0.1652, 0.545, 0.2849], ["Si", 0.317, 0.1297, 0.596], ["O", 0.3949, 0.8491, 0.1492], ["O", 0.7707, 0.5844, 0.5424], ["O", 0.3466, 0.9291, 0.7947], ["O", 0.3633, 0.5964, 0.3921], ["O", 0.1979, 0.8444, 0.0327], ["Si", 0.7908, 0.7009, 0.6156], ["Si", 0.4858, 0.6004, 0.3306], ["Si", 0.659, 0.8026, 0.4221], ["Si", 0.021, 0.9573, 0.4996], ["O", 0.106, 0.2992, 0.6051], ["Sc", 0.4806, 0.8923, 0.2886], ["O", 0.1746, 0.7755, 0.7533], ["N", 0.1252, 0.3844, 0.8544], ["Si", 0.7643, 0.4564, 0.5941], ["O", 0.4405, 0.6737, 0.9714], ["O", 0.224, 0.9908, 0.2048], ["O", 0.9136, 0.6875, 0.6763], ["Si", 0.4995, 0.2764, 0.1867], ["Si", 0.6799, 0.8696, 0.7789], ["O", 0.2012, 0.1094, 0.6712], ["O", 0.5459, 0.1829, 0.4988], ["Si", 0.6537, 0.3887, 0.3635], ["O", 0.311, 0.0511, 0.4838], ["O", 0.9274, 0.9537, 0.3958]]}, "structure_after_r2scan": {"lattice_angstrom": [[11.609, -0.197, -0.157], [-0.197, 11.827, -0.284], [-0.157, -0.284, 11.861]], "sites_fractional": [["N", 0.7685, 0.4007, 0.0735], ["Si", 0.7971, 0.9876, 0.3418], ["Si", 0.2255, 0.3605, 0.567], ["O", 0.5134, 0.1862, 0.0859], ["O", 0.6936, 0.4921, 0.7152], ["N", 0.6851, 0.3683, 0.5103], ["O", 0.3724, 0.263, 0.2354], ["Si", 0.1856, 0.4897, 0.7873], ["O", 0.6237, 0.576, 0.0572], ["O", 0.9956, 0.74, 0.9498], ["N", 0.6388, 0.3995, 0.9059], ["O", 0.0078, 0.8455, 0.5758], ["O", 0.6979, 0.7535, 0.7071], ["O", 0.6266, 0.8306, 0.8947], ["O", 0.6013, 0.781, 0.1113], ["Si", 0.2313, 0.555, 0.408], ["O", 0.8794, 0.4765, 0.8828], ["O", 0.3469, 0.0332, 0.042], ["O", 0.4316, 0.1034, 0.6723], ["Si", 0.482, 0.0713, 0.0165], ["Si", 0.9735, 0.2044, 0.114], ["Si", 0.0646, 0.7896, 0.0618], ["Si", 0.5243, 0.6641, 0.0846], ["O", 0.4856, 0.5272, 0.797], ["Si", 0.5849, 0.437, 0.7787], ["O", 0.2247, 0.4252, 0.452], ["Sc", 0.0709, 0.996, 0.2606], ["Si", 0.7857, 0.3841, 0.9302], ["Si", 0.1359, 0.3586, 0.9927], ["O", 0.8397, 0.0306, 0.2214], ["O", 0.5798, 0.7019, 0.3694], ["O", 0.7228, 0.8661, 0.3164], ["O", 0.0797, 0.1534, 0.1885], ["O", 0.7707, 0.7899, 0.5102], ["O", 0.8978, 0.2755, 0.2037], ["Sc", 0.0795, 0.7012, 0.6227], ["O", 0.5758, 0.984, 0.0556], ["O", 0.013, 0.2923, 0.0216], ["O", 0.0728, 0.5605, 0.7459], ["Si", 0.6461, 0.8727, 0.0242], ["O", 0.3221, 0.2639, 0.5616], ["Sc", 0.9648, 0.3577, 0.7716], ["N", 0.5681, 0.9459, 0.7115], ["O", 0.1404, 0.9243, 0.4203], ["Sc", 0.8159, 0.1244, 0.7682], ["N", 0.7205, 0.078, 0.4178], ["N", 0.6043, 0.2667, 0.2983], ["O", 0.7738, 0.4332, 0.3047], ["Si", 0.619, 0.2682, 0.5898], ["Si", 0.3015, 0.8184, 0.7203], ["Si", 0.8518, 0.4041, 0.1953], ["Sc", 0.5991, 0.0287, 0.5662], ["O", 0.885, 0.4149, 0.6379], ["O", 0.5602, 0.4844, 0.3522], ["O", 0.079, 0.6839, 0.1447], ["Si", 0.4589, 0.012, 0.7699], ["O", 0.4911, 0.0884, 0.8838], ["Si", 0.0861, 0.5515, 0.1736], ["Si", 0.8828, 0.9758, 0.1006], ["O", 0.5705, 0.8899, 0.4688], ["O", 0.2507, 0.4489, 0.6726], ["O", 0.2962, 0.8517, 0.5866], ["O", 0.9578, 0.4972, 0.1967], ["N", 0.999, 0.9002, 0.1303], ["O", 0.3951, 0.7236, 0.7549], ["Si", 0.2783, 0.9136, 0.4689], ["Sc", 0.9456, 0.6282, 0.8374], ["O", 0.5305, 0.3942, 0.1278], ["O", 0.7816, 0.9008, 0.0384], ["O", 0.1677, 0.6367, 0.4963], ["O", 0.0267, 0.0738, 0.5413], ["O", 0.9782, 0.1795, 0.728], ["Si", 0.6029, 0.1419, 0.3657], ["O", 0.6979, 0.1734, 0.6527], ["Sc", 0.2587, 0.1709, 0.1471], ["O", 0.7834, 0.9626, 0.7835], ["Si", 0.0779, 0.1646, 0.6364], ["O", 0.2765, 0.5687, 0.8622], ["O", 0.2339, 0.2745, 0.0308], ["Si", 0.6288, 0.4405, 0.047], ["O", 0.9096, 0.0967, 0.0407], ["O", 0.8268, 0.271, 0.8606], ["O", 0.1395, 0.4776, 0.0702], ["O", 0.5458, 0.33, 0.6897], ["O", 0.4618, 0.6253, 0.198], ["Si", 0.4029, 0.625, 0.8456], ["O", 0.513, 0.0528, 0.3011], ["O", 0.3473, 0.8557, 0.3716], ["Si", 0.2898, 0.9192, 0.1061], ["O", 0.168, 0.5466, 0.2847], ["Si", 0.3174, 0.1356, 0.6007], ["O", 0.3953, 0.8512, 0.1478], ["O", 0.7642, 0.586, 0.5442], ["O", 0.345, 0.9344, 0.7915], ["O", 0.3687, 0.5902, 0.3931], ["O", 0.1941, 0.8424, 0.0337], ["Si", 0.7869, 0.7064, 0.6151], ["Si", 0.4892, 0.5961, 0.329], ["Si", 0.6643, 0.8036, 0.4226], ["Si", 0.0215, 0.9429, 0.494], ["O", 0.102, 0.291, 0.5892], ["Sc", 0.4839, 0.8882, 0.2893], ["O", 0.1751, 0.7728, 0.7442], ["N", 0.1261, 0.3821, 0.854], ["Si", 0.7645, 0.4634, 0.6001], ["O", 0.444, 0.6712, 0.9722], ["O", 0.229, 0.996, 0.205], ["O", 0.906, 0.6913, 0.6857], ["Si", 0.5008, 0.2776, 0.1915], ["Si", 0.6718, 0.8739, 0.774], ["O", 0.2028, 0.12, 0.6769], ["O", 0.5457, 0.1817, 0.4963], ["Si", 0.658, 0.3899, 0.3673], ["O", 0.3125, 0.0483, 0.4918], ["O", 0.9286, 0.9522, 0.3884]]}, "run_times": ["r²SCAN and HSE06 on the channel in our DFT code, 2 runs (3 to 12 atoms): 22 to 28 s each on 16 vCPUs (AMD EPYC, Intel Xeon).", "melt, quench and vibrations of the glass with PET-MAD, 6 runs (115 atoms): 2,435 to 3,350 s each on 4 vCPUs (AMD EPYC).", "r²SCAN relaxation of the glass in our DFT code, 6 runs (115 atoms): 192 to 335 s each on 16 vCPUs (AMD EPYC, Intel Xeon).", "levels of the glass in our DFT code, once with HSE06 and twice with dielectric-dependent PBE0, 6 runs (115 atoms): 290 to 438 s each on 16 vCPUs (AMD EPYC, Intel Xeon).", "melt and quench of the film with PET-MAD, 16 runs (138 atoms): 1,640 to 3,839 s each on 4 vCPUs (AMD EPYC).", "relaxation of the sheet on the film with PET-MAD and D3, 16 runs (174 atoms): 450 to 1,031 s each on 4 vCPUs (AMD EPYC).", "r²SCAN+rVV10 relaxation of the stack in our DFT code, 16 runs (174 atoms): 57 to 226 s each on 16 vCPUs (AMD EPYC, Intel Xeon)."]}